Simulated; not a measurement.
{"formula": "Zr4MnBi", "space_group": "Pnma", "property": "Bader charges", "method": {"name": "r²SCAN, with Bader's analysis of the density", "program": "our DFT code", "known_error": "In our tests on over 100 crystals, our DFT code's and VASP's mean charges of an element differed by 0.01 e in the median, and by about 0.3 e at most, in perchlorates, where our DFT code's match a calculation with all the electrons."}, "notes": ["Sites are numbered by element in the order of the structure's list, and are given only where an element's atoms differ by 0.05 e or more.", "A Bader charge is not an oxidation state: in a salt it's usually smaller, and in an alloy it also counts how the atoms share the space.", "Our own script averages the atoms' charges, and gives any maximum of the density on a bond between two like atoms of a non-metal or metalloid to those atoms.", "Electrons between the atoms, as in an electride, count as an atom's unless the density has a maximum there.", "The values leave out spin–orbit coupling.", "The remaining notes are on the crystal's structure and ground state.", "r²SCAN can give a metal moments that are too large, or that the real one lacks, and can choose the wrong order."], "values": {"mean_charges_e": {"Zr": 0.87, "Mn": -1.83, "Bi": -1.64}, "charges_of_unlike_sites_e": {"Zr1": 0.77, "Zr2": 0.91, "Zr3": 1.05, "Zr4": 0.74}, "mean_basin_volumes_Å3": {"Zr": 19.0, "Mn": 23.7, "Bi": 32.7}}, "structure": {"cell": {"a": 7.774, "b": 3.753, "c": 18.15}, "sites": [["Zr", "4c", 0.0048, 0.25, 0.0672], ["Zr", "4c", 0.0351, 0.25, 0.7898], ["Zr", "4c", 0.1319, 0.25, 0.5518], ["Zr", "4c", 0.1529, 0.25, 0.3518], ["Mn", "4c", 0.2478, 0.25, 0.9478], ["Bi", "4c", 0.2729, 0.25, 0.1873]], "relaxed_in": "r²SCAN", "starting_structure": "a calculated one from the Alexandria database"}, "ground_state": {"method": "r²SCAN", "program": "our DFT code", "energy_above_hull_meV_per_atom": 43, "magnetic_order": "antiferromagnetic"}, "run_times": {"this_property": ["Our DFT code, r²SCAN single point with Bader charges (24 atoms, 180 k-points, spin-polarised): 6.5 min on 16 vCPUs (Intel Xeon)."]}}